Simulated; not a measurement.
{"series": "H2* + O* → OH* + H*, on the clean faces of conductors", "what_changes": "the face", "about": "These values are gathered from the members' own records, and the series may have further members that aren't given here. A pair of members is compared in the methods that have both. The methods disagree on it if two put it in opposite orders, each by more than any stated margin, and it's otherwise too close to tell if one is within that margin. Signs are counted likewise. A percentage is null where the mean size is within the margin. Agreement between methods doesn't show that they're right.", "quantities": [{"quantity": "the reaction's energy, in eV", "methods_and_checks": ["Plane-wave PAW DFT. rev-vdW-DF2 made the structures and vibrations, from starts that learned potentials proposed, and r²SCAN+rVV10, optB88-vdW and RPBE are single points on those structures. optB88-vdW is close kin to rev-vdW-DF2, so their agreement shows little, and RPBE has no dispersion, so it binds large fragments too weakly. A star marks what is adsorbed. Each fragment is alone in its cell on a clean face, where a film that grows is crowded and rough. Energies are electronic, with no zero-point energy unless they say so. Against 9 binding energies of H, O and small molecules on Ru, Rh and Ir, derived from measurements, the mean absolute error was 0.33 eV (29% of the mean size) in rev-vdW-DF2, 0.49 (43%) in r²SCAN+rVV10, 0.33 (29%) in optB88-vdW and 0.29 (25%) in RPBE. In rev-vdW-DF2, all of them were too strong. RPBE's error is mostly that of NH₃ and two alkanes, which it binds too weakly or not at all. In rev-vdW-DF2, 7 differences between them of over 0.2 eV (0.61 on average) were 25% off, and 100% had the right sign. So rev-vdW-DF2 missed our pass mark (0.2 eV and 25%, with differences under 50% off and 85% right in sign). Trends between faces are barely tested. No measured case had a halogen, a precursor or a large ligand, or was on Mo or a compound."], "members": [{"member": "CsCl-type RuSi(110)", "rev-vdW-DF2": -0.05, "r²SCAN+rVV10": 0.1, "optB88-vdW": -0.19, "RPBE": -0.36}, {"member": "Mo(110)", "rev-vdW-DF2": 0.11, "r²SCAN+rVV10": 0.04, "optB88-vdW": 0.12, "RPBE": 0.15}, {"member": "Mo(111)", "rev-vdW-DF2": -0.28, "r²SCAN+rVV10": -0.41, "optB88-vdW": -0.3, "RPBE": -0.5}, {"member": "Mo(321)", "rev-vdW-DF2": -0.31, "r²SCAN+rVV10": -0.37, "optB88-vdW": -0.32, "RPBE": -0.44}, {"member": "Mo₃Si(110)", "rev-vdW-DF2": 0.16, "r²SCAN+rVV10": 0.08, "optB88-vdW": 0.2, "RPBE": -0.05}, {"member": "Mo₅Si₃(110)", "rev-vdW-DF2": -0.3, "r²SCAN+rVV10": -0.42, "optB88-vdW": -0.24, "RPBE": -0.28}, {"member": "Ru(0001)", "rev-vdW-DF2": 0.02, "r²SCAN+rVV10": 0.04, "optB88-vdW": 0.03, "RPBE": 0.01}, {"member": "Ru(10-11)", "rev-vdW-DF2": -0.22, "r²SCAN+rVV10": -0.31, "optB88-vdW": -0.19, "RPBE": -0.14}, {"member": "Ru(10-15)", "rev-vdW-DF2": -0.28, "r²SCAN+rVV10": -0.32, "optB88-vdW": -0.29, "RPBE": -0.3}, {"member": "RuAl(100)", "rev-vdW-DF2": -0.41, "r²SCAN+rVV10": -0.45, "optB88-vdW": -0.36, "RPBE": -0.41}, {"member": "RuAl(110)", "rev-vdW-DF2": 0.1, "r²SCAN+rVV10": 0.14, "optB88-vdW": 0.09, "RPBE": 0.04}, {"member": "W(110)", "rev-vdW-DF2": 0.26, "r²SCAN+rVV10": 0.2, "optB88-vdW": 0.27, "RPBE": 0.28}, {"member": "hexagonal MoSi₂(10-11)", "rev-vdW-DF2": -0.52, "r²SCAN+rVV10": -0.75, "optB88-vdW": -0.47, "RPBE": -0.32}, {"member": "tetragonal MoSi₂(110)", "rev-vdW-DF2": 0.53, "r²SCAN+rVV10": 0.57, "optB88-vdW": 0.52, "RPBE": 0.48}, {"member": "tetragonal MoSi₂(112)", "rev-vdW-DF2": -0.91, "r²SCAN+rVV10": -1.14, "optB88-vdW": -0.84, "RPBE": -1.12}, {"member": "tetragonal WSi₂(112)", "note": "O* moves distant atoms of the slab by up to 0.49 Å, so its energy may include a change of the face itself.", "rev-vdW-DF2": -0.95, "r²SCAN+rVV10": -1.1, "optB88-vdW": -0.89, "RPBE": -1.13}, {"member": "β-Mo₂N(001)", "rev-vdW-DF2": -0.01, "r²SCAN+rVV10": 0.01, "optB88-vdW": 0.07, "RPBE": -0.04}], "agreement": {"margin": 0.05, "all methods but RPBE": {"on_each_member's_sign": {"agree": 13, "disagree": 1, "too_close_to_tell": 3}, "on_each_pair's_order": {"agree": 109, "disagree": 4, "too_close_to_tell": 23}}, "all methods": {"on_each_member's_sign": {"agree": 11, "disagree": 1, "too_close_to_tell": 5}, "on_each_pair's_order": {"agree": 99, "disagree": 14, "too_close_to_tell": 23}}, "r²SCAN+rVV10 against rev-vdW-DF2": {"on_each_member's_sign": {"agree": 13, "disagree": 0, "too_close_to_tell": 4}, "on_each_pair's_order": {"agree": 114, "disagree": 3, "too_close_to_tell": 19}, "mean_difference": -0.0606, "mean_absolute_difference_as_percent_of_the_mean_size": 29.0, "mean_absolute_difference_in_changes_between_members_as_percent_of_their_mean_size": 25.3}, "optB88-vdW against rev-vdW-DF2": {"on_each_member's_sign": {"agree": 14, "disagree": 0, "too_close_to_tell": 3}, "on_each_pair's_order": {"agree": 119, "disagree": 0, "too_close_to_tell": 17}, "mean_difference": 0.0159, "mean_absolute_difference_as_percent_of_the_mean_size": 12.4, "mean_absolute_difference_in_changes_between_members_as_percent_of_their_mean_size": 12.2}, "RPBE against rev-vdW-DF2": {"on_each_member's_sign": {"agree": 12, "disagree": 0, "too_close_to_tell": 5}, "on_each_pair's_order": {"agree": 109, "disagree": 9, "too_close_to_tell": 18}, "mean_difference": -0.0629, "mean_absolute_difference_as_percent_of_the_mean_size": 33.0, "mean_absolute_difference_in_changes_between_members_as_percent_of_their_mean_size": 33.7}}}, {"quantity": "the barrier, as the rise from the reactants to the highest of them, the top and the products, in eV", "methods_and_checks": ["Plane-wave PAW DFT. rev-vdW-DF2 made the structures and vibrations, from starts that learned potentials proposed, and r²SCAN+rVV10, optB88-vdW and RPBE are single points on those structures. optB88-vdW is close kin to rev-vdW-DF2, so their agreement shows little, and RPBE has no dispersion, so it binds large fragments too weakly. A star marks what is adsorbed. Each fragment is alone in its cell on a clean face, where a film that grows is crowded and rough. Energies are electronic, with no zero-point energy unless they say so. Against 15 barriers of small molecules on Ru, Rh, Ir and NiAl, derived from measurements (three are those of functionals that match molecular beams, one of them RPBE), the mean absolute error was 0.41 eV (46% of the mean size) in rev-vdW-DF2, 0.50 (55%) in r²SCAN+rVV10, 0.35 (39%) in optB88-vdW and 0.16 (18%) in RPBE. On average rev-vdW-DF2 put the 7 from the gas 0.56 eV (77%) too low, the 5 splittings on the surface 0.29 eV (31%) too low and the 3 recombinations 0.28 eV (22%) too high. In rev-vdW-DF2, 29 differences between them of over 0.2 eV (0.87 on average) were 58% off, and 86% had the right sign. So rev-vdW-DF2 missed our pass mark (0.2 eV and 25%, with differences under 50% off and 85% right in sign). RPBE met it. Trends between faces are barely tested. No measured case had a halogen, a precursor or a large ligand, or was on Mo or a silicide."], "members": [{"member": "CsCl-type RuSi(110)", "rev-vdW-DF2": 0.77, "r²SCAN+rVV10": 0.88, "optB88-vdW": 0.76, "RPBE": 0.73}, {"member": "Mo(111)", "rev-vdW-DF2": 0.48, "r²SCAN+rVV10": 0.49, "optB88-vdW": 0.46, "RPBE": 0.29}, {"member": "Mo(321)", "rev-vdW-DF2": 0.92, "r²SCAN+rVV10": 0.96, "optB88-vdW": 0.94, "RPBE": 0.8}, {"member": "Mo₃Si(110)", "rev-vdW-DF2": 0.51, "r²SCAN+rVV10": 0.5, "optB88-vdW": 0.52, "RPBE": 0.49}, {"member": "Mo₅Si₃(110)", "rev-vdW-DF2": 0.9, "r²SCAN+rVV10": 0.84, "optB88-vdW": 0.99, "RPBE": 1.06}, {"member": "Ru(0001)", "rev-vdW-DF2": 1.13, "r²SCAN+rVV10": 1.28, "optB88-vdW": 1.12, "RPBE": 1.08}, {"member": "Ru(10-11)", "rev-vdW-DF2": 1.03, "r²SCAN+rVV10": 1.09, "optB88-vdW": 1.03, "RPBE": 1.07}, {"member": "Ru(10-15)", "rev-vdW-DF2": 0.91, "r²SCAN+rVV10": 0.95, "optB88-vdW": 0.95, "RPBE": 1.0}, {"member": "RuAl(100)", "rev-vdW-DF2": 0.22, "r²SCAN+rVV10": 0.17, "optB88-vdW": 0.28, "RPBE": 0.35}, {"member": "RuAl(110)", "r²SCAN+rVV10": 1.59, "optB88-vdW": 1.35}, {"member": "W(110)", "rev-vdW-DF2": 1.04, "r²SCAN+rVV10": 1.09, "optB88-vdW": 1.05, "RPBE": 1.07}, {"member": "hexagonal MoSi₂(10-11)", "rev-vdW-DF2": 0.74, "r²SCAN+rVV10": 0.71, "optB88-vdW": 0.77, "RPBE": 0.96}, {"member": "tetragonal MoSi₂(110)", "rev-vdW-DF2": 1.05, "r²SCAN+rVV10": 1.11, "optB88-vdW": 1.07, "RPBE": 1.04}, {"member": "tetragonal MoSi₂(112)", "note": "The top moves distant atoms of the slab by up to 0.52 Å, so its energy may include a change of the face itself.", "rev-vdW-DF2": 0.76, "r²SCAN+rVV10": 0.68, "optB88-vdW": 0.85, "RPBE": 0.84}, {"member": "tetragonal WSi₂(112)", "note": "O* moves distant atoms of the slab by up to 0.49 Å, so its energy may include a change of the face itself. The top moves distant atoms of the slab by up to 0.48 Å, so its energy may include a change of the face itself.", "rev-vdW-DF2": 0.72, "r²SCAN+rVV10": 0.71, "optB88-vdW": 0.81, "RPBE": 0.83}, {"member": "β-Mo₂N(001)", "rev-vdW-DF2": 0.55, "r²SCAN+rVV10": 0.58, "optB88-vdW": 0.57, "RPBE": 0.54}]}]}